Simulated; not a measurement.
{"formula": "Si", "space_group": "P2_1/m", "property": "electric field gradients and quadrupole couplings", "method": {"name": "r²SCAN", "program": "dft", "known_error": "In our tests on 74 crystals, 83 quadrupole couplings of various elements lay typically 10% from the measured ones, and within 25% four times in five, though small ones can be far off."}, "notes": ["The gradients are for atoms at rest. Vzz is the tensor's principal value of largest size. A site's number counts its element's sites in the structure's order."], "caution": "Some of these results are doubtful; see the notes after them.", "values": {"sites": {"Si1": {"Vzz_1e21_V_per_m2": -0.36, "asymmetry": 0.59, "Vzz_axis": "at 51° to its shortest bond (to Si)"}, "Si2": {"Vzz_1e21_V_per_m2": 1.2, "asymmetry": 0.98}, "Si3": {"Vzz_1e21_V_per_m2": 0.5, "asymmetry": 0.14, "Vzz_axis": "at 57° to its shortest bond (to Si)"}, "Si4": {"Vzz_1e21_V_per_m2": 0.38, "asymmetry": 0.79, "Vzz_axis": "at 37° to its shortest bond (to Si)"}, "Si5": {"Vzz_1e21_V_per_m2": 1.4, "asymmetry": 0.38, "Vzz_axis": "at 69° to its shortest bond (to Si)"}}}, "structure": {"cell": {"a": 6.138, "b": 3.848, "c": 9.097, "beta": 105.01}, "sites": [["Si", "2e", 0.0427, 0.25, 0.309], ["Si", "2e", 0.0881, 0.25, 0.0604], ["Si", "2e", 0.1937, 0.25, 0.7027], ["Si", "2e", 0.3864, 0.25, 0.5052], ["Si", "2e", 0.3966, 0.25, 0.9642]], "relaxed_in": "r²SCAN", "starting_structure": "a calculated one from the Open Quantum Materials Database"}, "ground_state": {"method": "r²SCAN", "program": "dft", "energy_above_hull_meV_per_atom": 94, "magnetic_order": "none"}, "notes_on_the_results": {"notes": ["By Löwdin's projections, Si2's p orbital along the axis of Vzz holds 0.93 electrons, and the two across it 0.95 each on average; Si3's p orbital along the axis of Vzz holds 0.92 electrons, and the two across it 0.91 each on average; Si5's p orbital along the axis of Vzz holds 0.93 electrons, and the two across it 0.94 each on average. These counts move charge from anions to cations, so they compare only between sites with like neighbours, and to about 0.03 electron. In our tests an imbalance of under 0.2 electron followed the gradient poorly.", "Where the asymmetry is near 1, Vzz's sign and axis say little.", "The remaining notes are on the crystal's structure and ground state.", "The crystal lies 94 meV per atom above another structure of this formula, a measured one (COD 4104917) in space group Fd-3m.", "In r²SCAN, a gap as narrow as this crystal's is often half the real one, or less."]}, "run_times": {"this_property": ["r²SCAN single point with electric field gradients (10 atoms, 196 k-points): 8 s on 4 vCPUs (AMD EPYC).", "r²SCAN single point (10 atoms, 196 k-points): 9 s on 4 vCPUs (AMD EPYC).", "Together these used 68 vCPU-seconds."]}}